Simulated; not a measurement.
{"formula": "Sc3AlO", "space_group": "Cmcm", "property": "surface energy and work function", "of": {"face": "(0 0 1)", "terminations": ["ScAl, with Sc at 1.88 Å beneath it as cut", "Sc, with O at 0.35 Å beneath it as cut"]}, "method": {"name": "r²SCAN on a slab", "program": "dft", "known_error": "In our r²SCAN tests, work functions were 0.2 eV too low on average and up to 0.7 (37 faces of 16 crystals), and five elements' mean surface energies within 21% of measurement; compounds' are untested."}, "notes": ["The surface stress is rough: in our test on one face of a metal, it went from 0.8 to 1.9 N/m with the mesh and the thickness.", "The cut breaks 20.9 Sc–Sc (3.14 to 3.23 Å), 15.6 Sc–Al (2.92 to 2.93 Å) and 5.2 Sc–O (2.27 Å) bonds per nm², for the two new faces together.", "The slab's two sides differ, so its energy and stress are their means, and any pair of numbers is in the order of the terminations.", "The slab is bare and stoichiometric. A learned potential (PET-OMat) chose its cut and starting positions, from which r²SCAN relaxed it, with its middle held. A reconstruction may have been missed, and no other thickness was tried."], "values": {"mean_surface_energy_J_per_m2": 1.45, "work_function_eV": [3.82, 3.33], "mean_tensile_surface_stress_averaged_over_directions_N_per_m": 2.3, "outer_atoms_move_out_from_slab_middle_A": [{"Sc": -0.07, "Al": 0.05}, {"Sc": -0.09}]}, "structure": {"cell": {"a": 3.318, "b": 11.557, "c": 8.924}, "sites": [["Sc", "4c", 0, 0.0379, 0.25], ["Sc", "8f", 0, 0.3741, 0.0391], ["Al", "4c", 0, 0.7455, 0.25], ["O", "4a", 0, 0, 0]], "relaxed_in": "r²SCAN", "starting_structure": "a calculated one from the Alexandria database", "slab": {"atoms": 20, "thickness_A": 17.8, "surface_cell": {"a": 3.32, "b": 6.01, "gamma": 74.0}}}, "ground_state": {"method": "r²SCAN", "program": "dft", "energy_above_hull_meV_per_atom": 39, "magnetic_order": "none"}, "notes_on_the_results": {"notes": ["The remaining notes are on the crystal's structure and ground state.", "The crystal lies 39 meV per atom above another structure of this formula, one from OQMD in space group Pm-3m."]}, "run_times": {"this_property": ["The learned potential PET-OMat, first guess at the structure, which DFT may not use (10 atoms): 13 s on 4 vCPUs (AMD EPYC).", "The learned potential PET-OMat, screening and relaxations of candidate slabs, 3 runs (at most 112 atoms): from 54 s (1 face) to 5.5 min (14 faces) on 16 vCPUs (AMD EPYC), summing to 7.6 min.", "r²SCAN relaxation in a fixed cell, 3 runs (cell with vacuum, 5 steps): from 40 s (20 atoms, 66 k-points) to 73 s (60 atoms, 30 k-points) on 16 vCPUs (AMD EPYC), summing to 2.6 min.", "r²SCAN single point, 6 runs: from 19 s (10 atoms, 1,224 k-points) to 92 s (60 atoms, 63 k-points, cell with vacuum) on 16 vCPUs, summing to 4.7 min.", "Together these used 4.0 vCPU-hours.", "These runs were for 3 cuts of its faces together."]}}